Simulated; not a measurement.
{"formula": "Be2GeO4", "space_group": "R-3", "property": "relaxed structure and formation energy", "method": {"name": "r²SCAN", "program": "dft", "known_error": "On oxides and halides in our tests, it missed measured formation enthalpies by 0.07 eV per atom and volumes by 1% on average. Its competing phases and elements may have used any of our builds. Put on one zero, their energies agreed within 0.13 meV per atom in nine of ten, but about one magnetic run in fifty ended in another state."}, "notes": ["A learned potential took the relaxation's first steps, and DFT finished it. No distortion of lower symmetry was looked for, except any that an order of spins or orbitals brings, so the crystal may be unstable against one.", "The hull is built from a list of measured and predicted phases of these elements, in the same method. Most of those were relaxed by a learned potential and then loosely by DFT, which in a few left the potential's cell as it was.", "A label such as Be1 counts that element's sites, in the structure's order.", "The formation energy is relative to hcp Be, diamond Ge and O₂ molecules.", "Our list of phases has no other structure of this formula, so none was compared.", "The relaxed crystal is itself among the listed phases, one from the Materials Project.", "The gap in r²SCAN is typically 20 to 30% too narrow, by our tests."], "structure": {"cell": {"a": 12.751, "c": 8.436}, "sites": [["Be", "18f", 0.0146, 0.2086, 0.4156], ["Be", "18f", 0.02, 0.2138, 0.085], ["Ge", "18f", 0.0182, 0.2129, 0.7502], ["O", "18f", 0.0021, 0.6612, 0.2499], ["O", "18f", 0.0811, 0.2059, 0.25], ["O", "18f", 0.0897, 0.2098, 0.5746], ["O", "18f", 0.0946, 0.2136, 0.9247]], "relaxed_in": "r²SCAN", "before_relaxation": {"source": "a calculated one from the Materials Project", "space_group": "R-3", "cell": {"a": 12.762, "c": 8.443}, "sites": [["Be", "18f", 0.0152, 0.2089, 0.416], ["Be", "18f", 0.0197, 0.2141, 0.0852], ["Ge", "18f", 0.0182, 0.2127, 0.7504], ["O", "18f", 0.0023, 0.6615, 0.2498], ["O", "18f", 0.0809, 0.2059, 0.2501], ["O", "18f", 0.09, 0.2099, 0.5746], ["O", "18f", 0.0949, 0.2139, 0.9252]]}}, "values": {"formation_energy_eV_per_atom": -2.494, "energy_above_hull_meV_per_atom": 0, "cohesive_energy_eV_per_atom": 5.76, "band_gap_eV": 4.96, "gap_is_direct": true, "least_direct_gap_eV": 4.96, "density_g_per_cm3": 3.89, "volume_Å3_per_atom": 9.43, "magnetic_order": "none", "dimensions_of_bonding": 3, "is_polar": false, "nearest_neighbours_Å": {"Be–O": 1.62, "Ge–O": 1.75}, "neighbours": {"Be1 and Be2": "4 O at 1.62 to 1.66 Å [BeO₄ tetrahedron, angles 106 to 114°]", "Ge": "4 O (2 at 1.75 and 2 at 1.76 Å) [GeO₄ tetrahedron, angles 106 to 114°]", "O1, O2, O3 and O4": "2 Be at 1.62 to 1.66 Å and 1 Ge at 1.75 to 1.76 Å"}, "shortest_distances_of_other_pairs_Å": {"Be–Be": 2.79, "Be–Ge": 2.82, "Ge–Ge": 3.76}, "lowest_mixture_of_other_formulas": [{"formula": "BeO", "space_group": "P6_3mc", "share_of_atoms": 0.571, "formation_energy_eV_per_atom": -2.978, "structure_is_from": "the Materials Project"}, {"formula": "GeO2", "space_group": "P4_2/mnm", "share_of_atoms": 0.429, "formation_energy_eV_per_atom": -1.818, "structure_is_from": "the Materials Project"}], "energy_above_that_mixture_meV_per_atom": -14}, "measured": ["Measured: density 3.868 g/cm³ (R-3)."], "notes_on_the_results": {"notes": ["Through its 4 O, each Be shares corners with 4 Be (Be–O–Be 117 to 128°) and 4 Ge. Through its 4 O, Ge shares corners with 8 Be.", "No moments survive from a start with parallel spins.", "The band gap is direct, at Γ."]}, "run_times": {"relaxation_and_ground_state": ["The learned potential PET-MAD, first guess at the structure, which DFT may not use (42 atoms): 9 s on 4 vCPUs (Intel Xeon).", "r²SCAN single point (42 atoms, 3×3×3 k-mesh, spin-polarised): 77 s on 4 vCPUs (AMD EPYC 7571).", "r²SCAN single point (42 atoms, 5×5×5 k-mesh): 3 s on one H100 GPU.", "r²SCAN relaxation (42 atoms, 3×3×3 k-mesh, 4 steps): 8 s on 16 vCPUs (Intel Xeon).", "r²SCAN single point with band energies (42 atoms, 3×3×3 k-mesh, bands at 50 k-points): 3 s on one H100 GPU.", "r²SCAN single point with band energies (42 atoms, 3×3×3 k-mesh, bands at 3 k-points): 9 s on 4 vCPUs (Intel Xeon 6975P-C).", "Together these used 8.5 vCPU-minutes and 5 s of an H100."]}}